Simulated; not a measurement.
{"formula": "K2TlPuO6", "space_group": "Fm-3m", "property": "effective masses", "method": {"name": "r²SCAN without spin–orbit coupling or phonons, as the bare bands' conductivity masses, averaged over each edge's carriers at 300 K", "program": "The DFT code and BoltzTraP2 26.3.1", "known_error": "We have no test on magnets or on f bands, whose masses depend strongly on the functional."}, "notes": ["The distance to the next band is the least at one k-point, among the states within 0.1 eV of the edge.", "The masses are averaged over magnetic domains.", "The moments are held in their order, which a real crystal may have lost at 300 K. Another order, even of nearly the same energy, can halve or double a heavy mass.", "In reality an actinide's 5f bands are much changed by spin–orbit coupling and by correlation, which are left out, so the figures for any edge that is made of them are only a rough guide.", "The remaining notes are on the crystal's structure and ground state.", "A partly filled 5f shell has several states in r²SCAN, and a calculation can end in one that is up to 0.1 eV per atom above the lowest, with another gap and another ranking of the magnetic orders.", "r²SCAN puts the filled 5f levels of plutonium too high and the empty ones too low, so the real gap may be much wider than r²SCAN's, as it was by 1.5 to 2 eV in our tests of three dioxides.", "With spin–orbit coupling a gap in r²SCAN is usually too narrow, so it needn't be nearer the real one than the gap without.", "r²SCAN can choose the wrong magnetic order, or give one to a crystal that really has none."], "caution": "The crystal's structure or ground state is in some doubt; see the notes after the results.", "values": {"electron_mass_mₑ": 1.1, "electron_density_of_states_mass_mₑ": 2.0, "effective_density_of_conduction_states_at_300_K_per_cm3": 6.9e+19, "distance_to_the_next_conduction_band_of_its_spin_eV": 0.21, "hole_mass_mₑ": 1.6, "hole_density_of_states_mass_mₑ": 3.6, "effective_density_of_valence_states_at_300_K_per_cm3": 1.7e+20, "distance_to_the_next_valence_band_of_its_spin_eV": 0.04}, "structure": {"cell": {"a": 8.463}, "sites": [["K", "8c", 0.25, 0.25, 0.25], ["Tl", "4a", 0, 0, 0], ["Pu", "4b", 0.5, 0.5, 0.5], ["O", "24e", 0.2643, 0, 0]], "relaxed_in": "r²SCAN", "starting_structure": "a calculated one from the Alexandria database"}, "ground_state": {"method": "r²SCAN", "program": "dft", "energy_above_hull_meV_per_atom": 9, "magnetic_order": "antiferromagnetic"}, "notes_on_the_results": {"notes": ["The magnetic cell is twice as large as the crystal's primitive cell. That folds the bands, so the next band can be the same one, brought from another wavevector.", "The remaining notes are on the crystal's structure and ground state.", "The ground state's moments on plutonium are the spins alone, without the orbital moments that spin–orbit coupling brings. The real moments on plutonium, and their order, may be quite different, or they may vanish."]}, "run_times": {"this_property": ["r²SCAN single point with band energies, 5 runs (20 atoms, 216 k-points, spin-polarised): from 40 s to 1.8 min (both of those: bands at 320 k-points) on 16 vCPUs, summing to 5.7 min.", "BoltzTraP2, band interpolation and Boltzmann transport (20 atoms, 16 bands, 403 irreducible k-points): 5 s on 4 vCPUs (AMD EPYC).", "Together these used 91 vCPU-minutes."]}}